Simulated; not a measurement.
{"formula": "BaYAlTe4", "space_group": "P2_1/m", "property": "orbital make-up of the electronic states", "method": {"name": "r²SCAN+rVV10, with Löwdin's projections of the states", "program": "our DFT code", "known_error": "In our tests on 61 crystals, our DFT code and VASP agreed within 0.05 eV on a centre and 1 point on a share nine times in ten, but another choice of orbitals often changes a share by 10 to 60% of itself, and typically moves a centre by 0.1 eV, or by 0.3 for an early metal's d and 0.7 for a metal's p."}, "notes": ["Our DFT code projects the states on free atoms' orbitals, made orthogonal by Löwdin's method, and our own script averages over energy, so counts and shares are approximate.", "A shell's centre is the mean energy of the middle 80% of its filled states, over all its element's atoms, and its marks are the means around their 10% and 90% points. Its count includes its share of the bonds, so a formally empty shell has one too.", "Energies are from the valence-band top, and states are counted down to −17 eV. A shell may have gaps between its marks, so its centre is a mean and needn't be a level. Weight in a distant band can pull a mark far out, and the centre too.", "The shares of the highest filled and the lowest empty state are means over any states that are degenerate with them. Those within 0.3 eV can differ, since a flatter band nearby can outweigh that state.", "The rest of the states lies in shells that aren't named, such as most elements' outer s, or in no orbital, as between the atoms. Most metals' empty p shells aren't projected on, so their neighbours' counts and shares take in part of that weight.", "The empty d shell of Ba is projected on for the shares, and not for the counts.", "The d shells of Ba and Y are wide enough to take in part of the neighbours' states, so their weight in the filled states can be too high.", "These states are calculated without spin–orbit coupling, which would split Ba 5p and Te 5p.", "The remaining notes are on the crystal's structure and ground state.", "Without spin–orbit coupling, a narrow gap in r²SCAN+rVV10 of a compound of Sb, Te, Hg or Tl can be too wide as well as too narrow.", "With spin–orbit coupling a gap in r²SCAN+rVV10 is usually too narrow, so it needn't be nearer the real one than the gap without."], "structure": {"cell": {"a": 7.229, "b": 7.581, "c": 9.169, "beta": 107.55}, "sites": [["Ba", "2e", 0.2245, 0.25, 0.0531], ["Y", "2e", 0.2327, 0.25, 0.5579], ["Al", "2e", 0.769, 0.25, 0.6752], ["Te", "2e", 0.5482, 0.25, 0.3995], ["Te", "2e", 0.5771, 0.25, 0.8703], ["Te", "4f", 0.0157, 0.5101, 0.7204]], "relaxed_in": "r²SCAN+rVV10", "starting_structure": "a calculated one from the Alexandria database"}, "values": {"filled_shells": {"Ba 5p": {"electrons_per_atom": 6.0, "centre_eV": -13.79, "lower_mark_eV": -13.9, "upper_mark_eV": -13.3}, "Y 4d": {"electrons_per_atom": 1.7, "centre_eV": null, "lower_mark_eV": null, "upper_mark_eV": -1.1}, "Al 3p": {"electrons_per_atom": 1.9, "centre_eV": null, "lower_mark_eV": null, "upper_mark_eV": -2.0}, "Te 5s": {"electrons_per_atom": 1.7, "centre_eV": -10.82, "lower_mark_eV": -11.6, "upper_mark_eV": -8.1}, "Te 5p": {"electrons_per_atom": 4.8, "centre_eV": -2.26, "lower_mark_eV": -4.2, "upper_mark_eV": -0.9}}, "shares_within_0.3_eV_of_the_valence_band_top_percent": {"Te 5p": 94, "Y 4d": 3, "Ba 5d": 1, "Te 5s": 1, "the rest": 2}, "shares_within_0.3_eV_of_the_conduction_band_bottom_percent": {"Y 4d": 52, "Ba 5d": 25, "Te 5p": 9, "Al 3p": 3, "Te 5s": 1, "the rest": 10}, "shares_of_the_highest_filled_state_percent": {"Te 5p": 94, "Y 4d": 4, "the rest": 1}, "shares_of_the_lowest_empty_state_percent": {"Y 4d": 50, "Ba 5d": 29, "Te 5p": 7, "Al 3p": 3, "Te 5s": 1, "the rest": 10}}, "ground_state": {"method": "r²SCAN+rVV10", "program": "our DFT code", "energy_above_hull_meV_per_atom": 90, "magnetic_order": "none"}, "notes_on_the_results": {"notes": ["Part of Y 4d lies far down, among the s bands, which pull its lower mark down to −9.1 eV, and can pull its centre too, which comes out at −2.78 eV, so neither is given as a value.", "Part of Al 3p lies far down, among the s bands, which pull its lower mark down to −10.9 eV, and can pull its centre too, which comes out at −5.45 eV, so neither is given as a value.", "The highest energy at which Ba 5p holds most of the states is −13.63 eV, and the next band begins 1.60 eV above that."]}, "run_times": {"this_property": ["Our DFT code, r²SCAN+rVV10 single point with density of states, 2 runs (14 atoms, 48 k-points, 448-point k-mesh for the density of states): 59 s each on 16 vCPUs (AMD EPYC).", "Of these, the runs added for the analysis of the shells (methods run: r²SCAN+rVV10) used 16 vCPU-minutes.", "Of these, the runs added for the analysis of the band edges (methods run: r²SCAN+rVV10) used 16 vCPU-minutes.", "A calculation may also rest on runs that weren't added for it."]}}